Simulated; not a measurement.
{"formula": "FeCo3", "space_group": "I4/mmm", "property": "magnetic moments under pressure", "method": {"name": "r²SCAN, from cells of slightly less and more volume with the shape and atoms relaxed, at 0 K", "program": "dft", "known_error": "In our tests of r²SCAN on three strongly magnetic metals, the net moment's fall with pressure was within 12% of the measured one in two of them, but three times too small in YFe₂, and in 29 crystals whose d ln m/d ln V was 1 or more, another meta-GGA found no magnetic order in half, and typically differed by a factor of two in the rest."}, "notes": ["The remaining notes are on the crystal's structure and ground state.", "r²SCAN puts the magnetic metals Cr, Fe and Co too low in energy beside many of their compounds, so one that has been made can seem unstable, most of all where that element is among its competing phases.", "r²SCAN can give a metal moments that are too large, or that the real one lacks, and can choose the wrong order."], "caution": "The crystal's structure or ground state is in some doubt; see the notes after the results.", "values": {"log_moment_slope_with_log_volume": 0.5, "hydrostatic_bulk_modulus_GPa": 200}, "structure": {"cell": {"a": 3.549, "c": 7.016}, "sites": [["Fe", "2a", 0, 0, 0], ["Co", "2b", 0, 0, 0.5], ["Co", "4d", 0, 0.5, 0.25]], "relaxed_in": "r²SCAN", "starting_structure": "a calculated one from the Alexandria database"}, "ground_state": {"method": "r²SCAN", "program": "dft", "energy_above_hull_meV_per_atom": 108, "magnetic_order": "ferromagnetic"}, "notes_on_the_results": {"notes": ["With 2% less and more volume (steps of 0.02 in ln V), and the shape and atoms relaxed, in the same magnetic order, the pressure changes by +4.22 and −3.80 GPa, which is a bulk modulus of 200 GPa. Each 1% of volume changes a by 0.38% and c by 0.24%.", "The integral of the spin density's size, which is 2.29 μB per atom, changes by −0.98% when squeezed and by +1.00% when stretched, so d ln m/d ln V is 0.50. The net moment changes by −0.069 and +0.072 μB per formula unit.", "The remaining notes are on the crystal's structure and ground state.", "Another structure of this formula, one from the Materials Project in space group Pm-3m, lies 11 meV per atom below the crystal."]}, "run_times": {"this_property": ["r²SCAN relaxation in a fixed cell, 7 runs (4 atoms, 4,800 k-points, spin-polarised, 1 step): 9 to 15 s each on 16 vCPUs (AMD EPYC), summing to 84 s."]}}